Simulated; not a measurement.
{"formula": "Ti4ZnC3", "space_group": "P6_3/mmc", "property": "orbital make-up of the electronic states", "method": {"name": "r²SCAN, with Löwdin's projections of the states", "program": "our DFT code", "known_error": "In our tests on 61 crystals, our DFT code and VASP agreed within 0.05 eV on a centre and 1 point on a share nine times in ten, but another choice of orbitals often changes a share by 10 to 60% of itself, and typically moves a centre by 0.1 eV, or by 0.3 for an early metal's d and 0.7 for a metal's p."}, "notes": ["Our DFT code projects the states on free atoms' orbitals, made orthogonal by Löwdin's method, and our own script averages over energy, so counts and shares are approximate.", "A shell's centre is the mean energy of the middle 80% of its filled states, over all its element's atoms, and its marks are the means around their 10% and 90% points. Its count includes its share of the bonds, so a formally empty shell has one too.", "In our tests against measurement (in arXiv:1505.05245 and arXiv:2007.11150), r²SCAN put the d states of Zn and Cd 1.6 to 3.2 eV too high.", "Energies are from the Fermi level, and states are counted down to −17 eV. A shell may have gaps between its marks, so its centre is a mean and needn't be a level. Weight in a distant band can pull a mark far out, and the centre too.", "Densities of states are of both spins, and are converged to about 5%, except beside narrow peaks and in dips. Those at the Fermi level are averaged over about 0.1 eV, so beside a steep edge they take in its tail.", "The rest of the states lies in shells that aren't named, such as most elements' outer s, or in no orbital, as between the atoms. Most metals' empty p shells aren't projected on, so their neighbours' counts and shares take in part of that weight."], "values": {"filled_shells": {"Ti 3d": {"electrons_per_atom": 2.8, "centre_eV": -2.68, "lower_mark_eV": null, "upper_mark_eV": -0.4}, "Zn 3d": {"electrons_per_atom": 10.0, "centre_eV": -6.79, "lower_mark_eV": -7.0, "upper_mark_eV": -6.6}, "C 2p": {"electrons_per_atom": 3.4, "centre_eV": -3.27, "lower_mark_eV": -4.9, "upper_mark_eV": -1.9}}, "states_at_the_fermi_level_per_eV_per_atom": 0.25, "mean_states_per_eV_per_atom_in_ranges_from_the_fermi_level": {"−1.5 to 0 eV": 0.36, "−0.3 to 0 eV": 0.33, "0 to 0.3 eV": 0.25, "0 to 1.5 eV": 0.4}, "shares_at_the_fermi_level_percent": {"Ti 3d": 79, "C 2p": 7, "Zn 3d": 1, "the rest": 14}, "states_at_the_fermi_level_per_eV_per_atom_of_its_element": {"Ti 3d": 0.4, "Zn 3d": 0.012, "C 2p": 0.045}}, "structure": {"cell": {"a": 3.069, "c": 23.466}, "sites": [["Ti", "4e", 0, 0, 0.154], ["Ti", "4f", "1/3", "2/3", 0.0513], ["Zn", "2c", "1/3", "2/3", 0.25], ["C", "2a", 0, 0, 0], ["C", "4f", "1/3", "2/3", 0.6088]], "relaxed_in": "r²SCAN", "starting_structure": "a calculated one from the Open Quantum Materials Database"}, "ground_state": {"method": "r²SCAN", "program": "our DFT code", "energy_above_hull_meV_per_atom": 28, "magnetic_order": "none"}, "notes_on_the_results": {"notes": ["Part of Ti 3d lies far down, among the s bands, which pull its lower mark down to −7.4 eV, so that isn't given as a value.", "Within 1.5 eV of the Fermi level the density of states, per eV and atom and averaged over about 0.1 eV, is highest (0.84) at −0.55 eV. It stays above half of that from −0.72 to −0.28 eV. Within 1.5 eV of the Fermi level it is lowest (0.15) at −1.40 eV."]}, "run_times": {"this_property": ["Our DFT code, r²SCAN single point with density of states (16 atoms, 507 k-points, 1,875-point k-mesh for the density of states): 20 s on 16 vCPUs (AMD EPYC)."]}}